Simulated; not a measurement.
{"material": "amorphous Ga₀.₉Sc₀.₁O₁.₅ on 4H-SiC", "family": "amorphous insulators on GaN and silicon carbide", "design": {"channel": "4H-SiC", "host": "Ga", "guest": "Sc", "share": 0.1, "nitrogen": 0}, "what": "one periodic stack of amorphous Ga₀.₉Sc₀.₁O₁.₅ and 4H-SiC(0001), with two interfaces", "formula": "Ga41Sc5C120H24O81Si120", "method": "Quenched from the melt with the learned potential PET-MAD, and partly relaxed in r²SCAN with the channel's inner planes held. The barriers use this stack's line-up, HSE06 edges for the channel, and dielectric-dependent PBE0 edges for the vibrating glass. The channel is two mirrored halves, whose backs are capped with hydrogen and face each other across a gap.", "check_against_measurements": {"summary": "Barriers for holes were compared with 18 photoemission values from three groups, mostly of simple oxides on GaN. A change of insulator within one group's values was 0.63 eV off, against 1.03 eV for predicting no change, but among the metal oxides alone it was hardly better than predicting no change. Barriers for electrons failed the same check (1.6 eV off, no better than no change), and oxynitrides, the interface's own dipole and the other properties are unchecked.", "properties": {"barrier for holes": {"bar": "missed, with an error in a change of 0.63 eV, where 0.5 was allowed and predicting no change gives 1.03", "least_change_taken_as_resolved": "0.65 eV"}}, "failed": {"barrier for electrons": "an error in a change of 1.63 eV, against a bar of 0.50 and 1.60 for predicting no change"}}, "known_limit": "Against 12 measured cases on GaN and SiC, ten of this method's conduction edges were within about 0.8 eV, as often high as low. MgO's was about 3 eV too low, and that of an oxide of Al and Ti 1.5 eV too high. So a change in the barrier for electrons between insulators was no better than predicting none.", "caveats": ["By our own rule, a cell is partly crystallised if its cations' strongest Bragg peak is over half a perfect crystal's. Glassy ones have 0.15 to 0.4 of it, and some lie between.", "The hybrid's gaps of these glasses can miss those of real films by about 2 eV either way. Silica's is 9.9 eV against a measured 8.9 (Afanas'ev and Stesmans, 2000), and MgO's barriers on GaN are 2.3 eV for holes and 0.1 for electrons, against a measured 1.2 and 2.8 (Supardan and colleagues, 2019)."], "quench_ps": 13.8, "partly_crystallised": false, "strongest_bragg_peak_of_the_cations": 0.245, "barriers_ev": {"electrons": -0.98, "holes": 2.712}, "r2scan_gap_at_one_k_point_ev": 1.751, "largest_force_left_ev_angstrom": 0.136, "structure_from_learned_potential": {"lattice_angstrom": [[9.228, 5.328, 0.0], [-9.228, 5.328, 0.0], [0.0, 0.0, 45.194]], "sites_fractional": [["Si", 0.0003, 0.5043, 0.6072], ["Si", 0.1653, 0.8369, 0.6071], ["Si", 0.0019, 0.0056, 0.607], ["Si", 0.1649, 0.3376, 0.6072], ["Si", 0.3317, 0.669, 0.6051], ["Si", 0.3323, 0.1675, 0.6073], ["Si", 0.5024, 0.5034, 0.6069], ["Si", 0.6667, 0.8371, 0.6054], ["Si", 0.4955, 0.0003, 0.606], ["Si", 0.6665, 0.338, 0.6058], ["Si", 0.8315, 0.6664, 0.6073], ["Si", 0.833, 0.1684, 0.6064], ["C", 0.1659, 0.6706, 0.5925], ["C", 0.3307, 0.0013, 0.5924], ["C", 0.1682, 0.1714, 0.593], ["C", 0.334, 0.5018, 0.593], ["C", 0.499, 0.8358, 0.5919], ["C", 0.4979, 0.3349, 0.5927], ["C", 0.6675, 0.6694, 0.5925], ["C", 0.8344, 0.0025, 0.5923], ["C", 0.6649, 0.168, 0.5931], ["C", 0.8338, 0.5023, 0.5924], ["C", 0.9983, 0.8353, 0.5936], ["C", 0.9988, 0.3366, 0.5927], ["Si", 0.1664, 0.6675, 0.5508], ["Si", 0.3326, 1.0, 0.5507], ["Si", 0.1672, 0.1678, 0.5511], ["Si", 0.3334, 0.4998, 0.5509], ["Si", 0.4997, 0.8338, 0.5504], ["Si", 0.4991, 0.3335, 0.5509], ["Si", 0.667, 0.667, 0.5508], ["Si", 0.8338, 0.0003, 0.5507], ["Si", 0.6664, 0.1669, 0.5509], ["Si", 0.8336, 0.5003, 0.5508], ["Si", 0.9995, 0.8336, 0.5513], ["Si", 0.9997, 0.334, 0.551], ["C", 0.1667, 0.5, 0.5368], ["C", 0.3333, 0.8333, 0.5368], ["C", 0.1667, 1.0, 0.5368], ["C", 0.3333, 0.3333, 0.5368], ["C", 0.5, 0.6667, 0.5368], ["C", 0.5, 0.1667, 0.5368], ["C", 0.6667, 0.5, 0.5368], ["C", 0.8333, 0.8333, 0.5368], ["C", 0.6667, 1.0, 0.5368], ["C", 0.8333, 0.3333, 0.5368], ["C", 0.0, 0.6667, 0.5368], ["C", 0.0, 0.1667, 0.5368], ["Si", 0.1667, 0.5, 0.4949], ["Si", 0.3333, 0.8333, 0.4949], ["Si", 0.1667, 1.0, 0.4949], ["Si", 0.3333, 0.3333, 0.4949], ["Si", 0.5, 0.6667, 0.4949], ["Si", 0.5, 0.1667, 0.4949], ["Si", 0.6667, 0.5, 0.4949], ["Si", 0.8333, 0.8333, 0.4949], ["Si", 0.6667, 1.0, 0.4949], ["Si", 0.8333, 0.3333, 0.4949], ["Si", 0.0, 0.6667, 0.4949], ["Si", 0.0, 0.1667, 0.4949], ["C", 0.1667, 0.6667, 0.481], ["C", 0.3333, 0.0, 0.481], ["C", 0.1667, 0.1667, 0.481], ["C", 0.3333, 0.5, 0.481], ["C", 0.5, 0.8333, 0.481], ["C", 0.5, 0.3333, 0.481], ["C", 0.6667, 0.6667, 0.481], ["C", 0.8333, 0.0, 0.481], ["C", 0.6667, 0.1667, 0.481], ["C", 0.8333, 0.5, 0.481], ["C", 0.0, 0.8333, 0.481], ["C", 0.0, 0.3333, 0.481], ["Si", 0.1667, 0.6667, 0.4392], ["Si", 0.3333, 0.0, 0.4392], ["Si", 0.1667, 0.1667, 0.4392], ["Si", 0.3333, 0.5, 0.4392], ["Si", 0.5, 0.8333, 0.4392], ["Si", 0.5, 0.3333, 0.4392], ["Si", 0.6667, 0.6667, 0.4392], ["Si", 0.8333, 0.0, 0.4392], ["Si", 0.6667, 0.1667, 0.4392], ["Si", 0.8333, 0.5, 0.4392], ["Si", 0.0, 0.8333, 0.4392], ["Si", 0.0, 0.3333, 0.4392], ["C", 1.0, 0.5, 0.4254], ["C", 0.1667, 0.8333, 0.4254], ["C", 0.0, 0.0, 0.4254], ["C", 0.1667, 0.3333, 0.4254], ["C", 0.3333, 0.6667, 0.4254], ["C", 0.3333, 0.1667, 0.4254], ["C", 0.5, 0.5, 0.4254], ["C", 0.6667, 0.8333, 0.4254], ["C", 0.5, 1.0, 0.4254], ["C", 0.6667, 0.3333, 0.4254], ["C", 0.8333, 0.6667, 0.4254], ["C", 0.8333, 0.1667, 0.4254], ["Si", 1.0, 0.5, 0.3835], ["Si", 0.1667, 0.8333, 0.3835], ["Si", 0.0, 0.0, 0.3835], ["Si", 0.1667, 0.3333, 0.3835], ["Si", 0.3333, 0.6667, 0.3835], ["Si", 0.3333, 0.1667, 0.3835], ["Si", 0.5, 0.5, 0.3835], ["Si", 0.6667, 0.8333, 0.3835], ["Si", 0.5, 1.0, 0.3835], ["Si", 0.6667, 0.3333, 0.3835], ["Si", 0.8333, 0.6667, 0.3835], ["Si", 0.8333, 0.1667, 0.3835], ["C", 0.1667, 0.6667, 0.3696], ["C", 0.3333, 0.0, 0.3696], ["C", 0.1667, 0.1667, 0.3696], ["C", 0.3333, 0.5, 0.3696], ["C", 0.5, 0.8333, 0.3696], ["C", 0.5, 0.3333, 0.3696], ["C", 0.6667, 0.6667, 0.3696], ["C", 0.8333, 0.0, 0.3696], ["C", 0.6667, 0.1667, 0.3696], ["C", 0.8333, 0.5, 0.3696], ["C", 0.0, 0.8333, 0.3696], ["C", 0.0, 0.3333, 0.3696], ["H", 0.1667, 0.6667, 0.3459], ["H", 0.3333, 0.0, 0.3459], ["H", 0.1667, 0.1667, 0.3459], ["H", 0.3333, 0.5, 0.3459], ["H", 0.5, 0.8333, 0.3459], ["H", 0.5, 0.3333, 0.3459], ["H", 0.6667, 0.6667, 0.3459], ["H", 0.8333, 0.0, 0.3459], ["H", 0.6667, 0.1667, 0.3459], ["H", 0.8333, 0.5, 0.3459], ["H", 0.0, 0.8333, 0.3459], ["H", 0.0, 0.3333, 0.3459], ["Si", 0.9992, 0.501, 0.0005], ["Si", 0.1667, 0.8331, 0.9989], ["Si", 0.0011, 0.0023, 0.9996], ["Si", 0.1621, 0.3354, 0.9985], ["Si", 0.3333, 0.6681, 0.9993], ["Si", 0.3334, 0.1682, 0.9986], ["Si", 0.4981, 0.5003, 1.0], ["Si", 0.6666, 0.8341, 0.0006], ["Si", 0.4995, 0.0022, 0.9988], ["Si", 0.6658, 0.3382, 0.9995], ["Si", 0.833, 0.6669, 0.0012], ["Si", 0.8307, 0.1678, 0.9997], ["C", 0.1672, 0.6673, 0.0135], ["C", 0.3321, 0.0007, 0.0131], ["C", 0.1665, 0.1691, 0.0128], ["C", 0.3323, 0.5008, 0.0133], ["C", 0.5004, 0.835, 0.0134], ["C", 0.4992, 0.3352, 0.0136], ["C", 0.6653, 0.6667, 0.0141], ["C", 0.8325, 0.0005, 0.0136], ["C", 0.6646, 0.1699, 0.0132], ["C", 0.8328, 0.5013, 0.0142], ["C", 0.0001, 0.8343, 0.0138], ["C", 0.9974, 0.3342, 0.0144], ["Si", 0.167, 0.6668, 0.0554], ["Si", 0.3331, 0.0002, 0.055], ["Si", 0.1667, 0.1672, 0.0549], ["Si", 0.3329, 0.4999, 0.0552], ["Si", 0.5001, 0.8337, 0.0554], ["Si", 0.4997, 0.3334, 0.0555], ["Si", 0.6662, 0.6666, 0.0559], ["Si", 0.8332, 0.0001, 0.0555], ["Si", 0.6661, 0.1674, 0.0552], ["Si", 0.8332, 0.4999, 0.0559], ["Si", 0.0004, 0.8338, 0.0555], ["Si", 0.9997, 0.3334, 0.0556], ["C", 0.1667, 0.5, 0.0695], ["C", 0.3333, 0.8333, 0.0695], ["C", 0.1667, 1.0, 0.0695], ["C", 0.3333, 0.3333, 0.0695], ["C", 0.5, 0.6667, 0.0695], ["C", 0.5, 0.1667, 0.0695], ["C", 0.6667, 0.5, 0.0695], ["C", 0.8333, 0.8333, 0.0695], ["C", 0.6667, 1.0, 0.0695], ["C", 0.8333, 0.3333, 0.0695], ["C", 0.0, 0.6667, 0.0695], ["C", 0.0, 0.1667, 0.0695], ["Si", 0.1667, 0.5, 0.1114], ["Si", 0.3333, 0.8333, 0.1114], ["Si", 0.1667, 1.0, 0.1114], ["Si", 0.3333, 0.3333, 0.1114], ["Si", 0.5, 0.6667, 0.1114], ["Si", 0.5, 0.1667, 0.1114], ["Si", 0.6667, 0.5, 0.1114], ["Si", 0.8333, 0.8333, 0.1114], ["Si", 0.6667, 1.0, 0.1114], ["Si", 0.8333, 0.3333, 0.1114], ["Si", 0.0, 0.6667, 0.1114], ["Si", 0.0, 0.1667, 0.1114], ["C", 0.1667, 0.6667, 0.1254], ["C", 0.3333, 0.0, 0.1254], ["C", 0.1667, 0.1667, 0.1254], ["C", 0.3333, 0.5, 0.1254], ["C", 0.5, 0.8333, 0.1254], ["C", 0.5, 0.3333, 0.1254], ["C", 0.6667, 0.6667, 0.1254], ["C", 0.8333, 0.0, 0.1254], ["C", 0.6667, 0.1667, 0.1254], ["C", 0.8333, 0.5, 0.1254], ["C", 0.0, 0.8333, 0.1254], ["C", 0.0, 0.3333, 0.1254], ["Si", 0.1667, 0.6667, 0.1671], ["Si", 0.3333, 0.0, 0.1671], ["Si", 0.1667, 0.1667, 0.1671], ["Si", 0.3333, 0.5, 0.1671], ["Si", 0.5, 0.8333, 0.1671], ["Si", 0.5, 0.3333, 0.1671], ["Si", 0.6667, 0.6667, 0.1671], ["Si", 0.8333, 0.0, 0.1671], ["Si", 0.6667, 0.1667, 0.1671], ["Si", 0.8333, 0.5, 0.1671], ["Si", 0.0, 0.8333, 0.1671], ["Si", 0.0, 0.3333, 0.1671], ["C", 1.0, 0.5, 0.1809], ["C", 0.1667, 0.8333, 0.1809], ["C", 0.0, 0.0, 0.1809], ["C", 0.1667, 0.3333, 0.1809], ["C", 0.3333, 0.6667, 0.1809], ["C", 0.3333, 0.1667, 0.1809], ["C", 0.5, 0.5, 0.1809], ["C", 0.6667, 0.8333, 0.1809], ["C", 0.5, 1.0, 0.1809], ["C", 0.6667, 0.3333, 0.1809], ["C", 0.8333, 0.6667, 0.1809], ["C", 0.8333, 0.1667, 0.1809], ["Si", 1.0, 0.5, 0.2228], ["Si", 0.1667, 0.8333, 0.2228], ["Si", 0.0, 0.0, 0.2228], ["Si", 0.1667, 0.3333, 0.2228], ["Si", 0.3333, 0.6667, 0.2228], ["Si", 0.3333, 0.1667, 0.2228], ["Si", 0.5, 0.5, 0.2228], ["Si", 0.6667, 0.8333, 0.2228], ["Si", 0.5, 1.0, 0.2228], ["Si", 0.6667, 0.3333, 0.2228], ["Si", 0.8333, 0.6667, 0.2228], ["Si", 0.8333, 0.1667, 0.2228], ["C", 0.1667, 0.6667, 0.2368], ["C", 0.3333, 0.0, 0.2368], ["C", 0.1667, 0.1667, 0.2368], ["C", 0.3333, 0.5, 0.2368], ["C", 0.5, 0.8333, 0.2368], ["C", 0.5, 0.3333, 0.2368], ["C", 0.6667, 0.6667, 0.2368], ["C", 0.8333, 0.0, 0.2368], ["C", 0.6667, 0.1667, 0.2368], ["C", 0.8333, 0.5, 0.2368], ["C", 0.0, 0.8333, 0.2368], ["C", 0.0, 0.3333, 0.2368], ["H", 0.1667, 0.6667, 0.2605], ["H", 0.3333, 0.0, 0.2605], ["H", 0.1667, 0.1667, 0.2605], ["H", 0.3333, 0.5, 0.2605], ["H", 0.5, 0.8333, 0.2605], ["H", 0.5, 0.3333, 0.2605], ["H", 0.6667, 0.6667, 0.2605], ["H", 0.8333, 0.0, 0.2605], ["H", 0.6667, 0.1667, 0.2605], ["H", 0.8333, 0.5, 0.2605], ["H", 0.0, 0.8333, 0.2605], ["H", 0.0, 0.3333, 0.2605], ["Ga", 0.692, 0.9036, 0.8939], ["Ga", 0.977, 0.5027, 0.8246], ["O", 0.8384, 0.5458, 0.6944], ["O", 0.0236, 0.3452, 0.6905], ["O", 0.4151, 0.7857, 0.8506], ["O", 0.6447, 0.673, 0.6932], ["O", 0.9637, 0.4828, 0.7495], ["O", 0.4993, 0.0516, 0.7405], ["O", 0.5359, 0.2149, 0.9119], ["O", 0.6343, 0.3783, 0.8533], ["Ga", 0.3606, 0.7438, 0.889], ["Ga", 0.4868, 0.3237, 0.9403], ["O", 0.522, 0.3712, 0.8027], ["Ga", 0.4917, 0.6627, 0.9455], ["O", 0.339, 0.2693, 0.8541], ["O", 0.9112, 0.7201, 0.7588], ["Ga", 0.6852, 0.5401, 0.8237], ["O", 0.3435, 0.6727, 0.9629], ["O", 0.655, 0.3453, 0.6418], ["O", 0.3344, 0.8823, 0.9089], ["O", 0.1995, 0.2539, 0.8066], ["Ga", 0.9019, 0.8889, 0.8398], ["O", 0.5156, 0.7326, 0.9067], ["O", 0.3817, 0.3574, 0.9098], ["O", 0.0954, 0.0033, 0.7474], ["O", 0.9855, 0.8388, 0.6891], ["O", 0.6505, 0.1896, 0.7943], ["Ga", 0.8611, 0.5675, 0.734], ["O", 0.353, 0.2054, 0.744], ["O", 0.6543, 0.8388, 0.6415], ["O", 0.1444, 0.1592, 0.6911], ["Ga", 0.0563, 0.7648, 0.7862], ["O", 0.5029, 0.8409, 0.6863], ["O", 0.0937, 0.2848, 0.7492], ["O", 0.729, 0.9011, 0.8513], ["O", 0.8291, 0.6647, 0.9641], ["O", 0.0333, 0.2674, 0.9071], ["Ga", 0.057, 0.4321, 0.8867], ["O", 0.0132, 0.5224, 0.6432], ["O", 0.1607, 0.8431, 0.644], ["Sc", 0.7217, 0.0747, 0.8196], ["Ga", 0.8027, 0.3497, 0.7762], ["O", 0.009, 0.9011, 0.8049], ["O", 0.5466, 0.3285, 0.6941], ["O", 0.4843, 0.5139, 0.7502], ["O", 0.1852, 0.6068, 0.9049], ["Ga", 0.8319, 0.6769, 0.8913], ["O", 0.3482, 0.545, 0.6896], ["O", 0.8323, 0.0211, 0.6882], ["Ga", 0.848, 0.8355, 0.9474], ["O", 0.245, 0.8668, 0.7712], ["O", 0.5192, 0.5535, 0.8526], ["O", 0.4875, 0.0005, 0.6426], ["Ga", 0.1668, 0.5101, 0.6696], ["O", 0.7752, 0.8819, 0.7406], ["O", 0.1467, 0.3432, 0.9632], ["Sc", 0.3451, 0.8571, 0.8115], ["O", 0.5001, 0.5046, 0.9624], ["Ga", 0.666, 0.5013, 0.671], ["Ga", 0.8377, 0.5056, 0.9398], ["Ga", 0.9709, 0.3343, 0.7284], ["O", 0.9226, 0.4278, 0.8611], ["O", 0.8364, 0.6971, 0.8511], ["Ga", 0.9781, 0.3121, 0.9438], ["O", 0.192, 0.4067, 0.8621], ["O", 0.6326, 0.1351, 0.8498], ["O", 0.3476, 0.1796, 0.9629], ["Ga", 0.1746, 0.1841, 0.7308], ["Sc", 0.7146, 0.2738, 0.8847], ["O", 0.6644, 0.0508, 0.904], ["Ga", 0.5022, 0.3602, 0.7623], ["Sc", 0.1863, 0.242, 0.8879], ["O", 0.8293, 0.1684, 0.9641], ["O", 0.3316, 0.6659, 0.6414], ["Sc", 0.6306, 0.9722, 0.7535], ["O", 0.9716, 0.6821, 0.9158], ["O", 0.8319, 0.1561, 0.6423], ["Ga", 0.9187, 0.9151, 0.7674], ["Ga", 0.3221, 0.4212, 0.8324], ["O", 0.6692, 0.8167, 0.963], ["O", 0.9943, 0.9937, 0.9634], ["Ga", 0.9997, 0.1779, 0.668], ["Ga", 0.5066, 0.1868, 0.6643], ["Ga", 0.212, 0.1079, 0.8289], ["O", 0.3733, 0.5861, 0.8085], ["O", 0.485, 0.7537, 0.748], ["Ga", 0.037, 0.2358, 0.7887], ["O", 0.9887, 0.499, 0.964], ["O", 0.8181, 0.8385, 0.9071], ["Ga", 0.1508, 0.0046, 0.6715], ["O", 0.6652, 0.6988, 0.8047], ["O", 0.1515, 0.344, 0.6433], ["Ga", 0.9958, 0.6759, 0.6691], ["O", 0.6667, 0.3655, 0.9628], ["O", 0.8741, 0.3771, 0.9166], ["O", 0.1645, 0.8279, 0.9633], ["O", 0.8281, 0.6503, 0.6436], ["Ga", 0.5042, 0.0369, 0.9253], ["O", 0.8731, 0.0509, 0.791], ["O", 0.0645, 0.0423, 0.8577], ["O", 0.3337, 0.153, 0.644], ["Ga", 0.6703, 0.0077, 0.6681], ["Ga", 0.6255, 0.2271, 0.7203], ["Ga", 0.3015, 0.0039, 0.7404], ["Ga", 0.1614, 0.7438, 0.929], ["Ga", 0.8259, 0.8538, 0.7015], ["O", 0.5049, 0.9987, 0.9635], ["Ga", 0.4987, 0.6769, 0.6624], ["O", 0.6378, 0.1487, 0.6852], ["O", 0.6865, 0.5061, 0.9068], ["O", 0.6821, 0.3909, 0.7478], ["Ga", 0.5422, 0.219, 0.8248], ["Ga", 0.3323, 0.8446, 0.6777], ["O", 0.1621, 0.6742, 0.6874], ["Ga", 0.5453, 0.7288, 0.8351], ["O", 0.5541, 0.9019, 0.7988], ["O", 0.8278, 0.5076, 0.8038], ["O", 0.1248, 0.6882, 0.8156], ["O", 0.2977, 0.9872, 0.6959], ["Ga", 0.5153, 0.4126, 0.8794], ["O", 0.0186, 0.026, 0.6429], ["O", 0.7831, 0.2048, 0.7415], ["O", 0.3498, 0.0511, 0.8219], ["Ga", 0.4806, 0.6287, 0.7189], ["O", 0.5201, 0.5214, 0.6435], ["O", 0.9484, 0.3359, 0.8026], ["Ga", 0.509, 0.6501, 0.7785]]}, "structure_after_r2scan": {"lattice_angstrom": [[9.228, 5.328, 0.0], [-9.228, 5.328, 0.0], [0.0, 0.0, 45.194]], "sites_fractional": [["Si", 0.9995, 0.4997, 0.607], ["Si", 0.1659, 0.8328, 0.6068], ["Si", 0.0013, 0.0017, 0.6068], ["Si", 0.1642, 0.334, 0.6074], ["Si", 0.3314, 0.6666, 0.6056], ["Si", 0.3314, 0.1631, 0.6071], ["Si", 0.5016, 0.5005, 0.6067], ["Si", 0.6659, 0.8332, 0.6057], ["Si", 0.4977, 0.9985, 0.6054], ["Si", 0.667, 0.3353, 0.6051], ["Si", 0.8311, 0.6631, 0.6068], ["Si", 0.832, 0.1644, 0.6068], ["C", 0.1656, 0.6669, 0.5926], ["C", 0.3312, 0.9981, 0.5923], ["C", 0.1676, 0.1684, 0.5932], ["C", 0.333, 0.4994, 0.5934], ["C", 0.4988, 0.8329, 0.5921], ["C", 0.4974, 0.332, 0.5928], ["C", 0.667, 0.6667, 0.5925], ["C", 0.8337, 0.9992, 0.5926], ["C", 0.666, 0.1663, 0.5928], ["C", 0.8341, 0.4998, 0.5922], ["C", 0.9988, 0.8326, 0.5937], ["C", 0.9981, 0.3325, 0.593], ["Si", 0.1664, 0.6669, 0.5508], ["Si", 0.3326, 0.9994, 0.5506], ["Si", 0.1672, 0.1674, 0.5511], ["Si", 0.3332, 0.4995, 0.551], ["Si", 0.4995, 0.8332, 0.5504], ["Si", 0.4988, 0.333, 0.5508], ["Si", 0.667, 0.6667, 0.5507], ["Si", 0.8336, 0.9997, 0.5508], ["Si", 0.6669, 0.1666, 0.5507], ["Si", 0.8338, 0.4999, 0.5506], ["Si", 0.9996, 0.833, 0.5512], ["Si", 0.9993, 0.3331, 0.551], ["C", 0.1667, 0.5, 0.5368], ["C", 0.3333, 0.8333, 0.5368], ["C", 0.1667, 1.0, 0.5368], ["C", 0.3333, 0.3333, 0.5368], ["C", 0.5, 0.6667, 0.5368], ["C", 0.5, 0.1667, 0.5368], ["C", 0.6667, 0.5, 0.5368], ["C", 0.8333, 0.8333, 0.5368], ["C", 0.6667, 1.0, 0.5368], ["C", 0.8333, 0.3333, 0.5368], ["C", 0.0, 0.6667, 0.5368], ["C", 0.0, 0.1667, 0.5368], ["Si", 0.1667, 0.5, 0.4949], ["Si", 0.3333, 0.8333, 0.4949], ["Si", 0.1667, 1.0, 0.4949], ["Si", 0.3333, 0.3333, 0.4949], ["Si", 0.5, 0.6667, 0.4949], ["Si", 0.5, 0.1667, 0.4949], ["Si", 0.6667, 0.5, 0.4949], ["Si", 0.8333, 0.8333, 0.4949], ["Si", 0.6667, 1.0, 0.4949], ["Si", 0.8333, 0.3333, 0.4949], ["Si", 0.0, 0.6667, 0.4949], ["Si", 0.0, 0.1667, 0.4949], ["C", 0.1667, 0.6667, 0.481], ["C", 0.3333, 0.0, 0.481], ["C", 0.1667, 0.1667, 0.481], ["C", 0.3333, 0.5, 0.481], ["C", 0.5, 0.8333, 0.481], ["C", 0.5, 0.3333, 0.481], ["C", 0.6667, 0.6667, 0.481], ["C", 0.8333, 0.0, 0.481], ["C", 0.6667, 0.1667, 0.481], ["C", 0.8333, 0.5, 0.481], ["C", 0.0, 0.8333, 0.481], ["C", 0.0, 0.3333, 0.481], ["Si", 0.1667, 0.6667, 0.4392], ["Si", 0.3333, 0.0, 0.4392], ["Si", 0.1667, 0.1667, 0.4392], ["Si", 0.3333, 0.5, 0.4392], ["Si", 0.5, 0.8333, 0.4392], ["Si", 0.5, 0.3333, 0.4392], ["Si", 0.6667, 0.6667, 0.4392], ["Si", 0.8333, 0.0, 0.4392], ["Si", 0.6667, 0.1667, 0.4392], ["Si", 0.8333, 0.5, 0.4392], ["Si", 0.0, 0.8333, 0.4392], ["Si", 0.0, 0.3333, 0.4392], ["C", 1.0, 0.5, 0.4254], ["C", 0.1667, 0.8333, 0.4254], ["C", 0.0, 0.0, 0.4254], ["C", 0.1667, 0.3333, 0.4254], ["C", 0.3333, 0.6667, 0.4254], ["C", 0.3333, 0.1667, 0.4254], ["C", 0.5, 0.5, 0.4254], ["C", 0.6667, 0.8333, 0.4254], ["C", 0.5, 1.0, 0.4254], ["C", 0.6667, 0.3333, 0.4254], ["C", 0.8333, 0.6667, 0.4254], ["C", 0.8333, 0.1667, 0.4254], ["Si", 1.0, 0.5, 0.3835], ["Si", 0.1667, 0.8333, 0.3835], ["Si", 0.0, 0.0, 0.3835], ["Si", 0.1667, 0.3333, 0.3835], ["Si", 0.3333, 0.6667, 0.3835], ["Si", 0.3333, 0.1667, 0.3835], ["Si", 0.5, 0.5, 0.3835], ["Si", 0.6667, 0.8333, 0.3835], ["Si", 0.5, 1.0, 0.3835], ["Si", 0.6667, 0.3333, 0.3835], ["Si", 0.8333, 0.6667, 0.3835], ["Si", 0.8333, 0.1667, 0.3835], ["C", 0.1667, 0.6667, 0.3696], ["C", 0.3333, 0.0, 0.3696], ["C", 0.1667, 0.1667, 0.3696], ["C", 0.3333, 0.5, 0.3696], ["C", 0.5, 0.8333, 0.3696], ["C", 0.5, 0.3333, 0.3696], ["C", 0.6667, 0.6667, 0.3696], ["C", 0.8333, 0.0, 0.3696], ["C", 0.6667, 0.1667, 0.3696], ["C", 0.8333, 0.5, 0.3696], ["C", 0.0, 0.8333, 0.3696], ["C", 0.0, 0.3333, 0.3696], ["H", 0.1667, 0.6667, 0.3459], ["H", 0.3333, 0.0, 0.3459], ["H", 0.1667, 0.1667, 0.3459], ["H", 0.3333, 0.5, 0.3459], ["H", 0.5, 0.8333, 0.3459], ["H", 0.5, 0.3333, 0.3459], ["H", 0.6667, 0.6667, 0.3459], ["H", 0.8333, 0.0, 0.3459], ["H", 0.6667, 0.1667, 0.3459], ["H", 0.8333, 0.5, 0.3459], ["H", 0.0, 0.8333, 0.3459], ["H", 0.0, 0.3333, 0.3459], ["Si", 0.0017, 0.5017, 0.0003], ["Si", 0.1685, 0.8322, 0.999], ["Si", 0.0015, 0.0011, 0.9998], ["Si", 0.1639, 0.3342, 0.9989], ["Si", 0.3332, 0.6667, 0.9997], ["Si", 0.3345, 0.1661, 0.9991], ["Si", 0.4992, 0.4983, 0.0002], ["Si", 0.667, 0.8324, 0.001], ["Si", 0.5007, 0.0007, 0.9993], ["Si", 0.6683, 0.3364, 0.9998], ["Si", 0.8344, 0.6651, 0.0011], ["Si", 0.832, 0.1659, 0.0003], ["C", 0.1683, 0.6666, 0.0138], ["C", 0.3333, 0.9995, 0.0134], ["C", 0.1677, 0.168, 0.0128], ["C", 0.3333, 0.4997, 0.0132], ["C", 0.5007, 0.8332, 0.0135], ["C", 0.5009, 0.3337, 0.0136], ["C", 0.6666, 0.6652, 0.0141], ["C", 0.833, 0.999, 0.0139], ["C", 0.6662, 0.1684, 0.0134], ["C", 0.8345, 0.5, 0.0141], ["C", 0.0014, 0.8334, 0.0136], ["C", 0.9989, 0.3338, 0.0141], ["Si", 0.1672, 0.6666, 0.0555], ["Si", 0.3331, 0.9998, 0.0552], ["Si", 0.1667, 0.1668, 0.0551], ["Si", 0.3331, 0.4997, 0.0553], ["Si", 0.5001, 0.8333, 0.0555], ["Si", 0.5, 0.3332, 0.0555], ["Si", 0.6665, 0.6662, 0.0559], ["Si", 0.8331, 0.9997, 0.0557], ["Si", 0.6663, 0.1672, 0.0554], ["Si", 0.8335, 0.4997, 0.0559], ["Si", 0.0006, 0.8335, 0.0554], ["Si", 0.9998, 0.3335, 0.0556], ["C", 0.1667, 0.5, 0.0695], ["C", 0.3333, 0.8333, 0.0695], ["C", 0.1667, 1.0, 0.0695], ["C", 0.3333, 0.3333, 0.0695], ["C", 0.5, 0.6667, 0.0695], ["C", 0.5, 0.1667, 0.0695], ["C", 0.6667, 0.5, 0.0695], ["C", 0.8333, 0.8333, 0.0695], ["C", 0.6667, 1.0, 0.0695], ["C", 0.8333, 0.3333, 0.0695], ["C", 0.0, 0.6667, 0.0695], ["C", 0.0, 0.1667, 0.0695], ["Si", 0.1667, 0.5, 0.1114], ["Si", 0.3333, 0.8333, 0.1114], ["Si", 0.1667, 1.0, 0.1114], ["Si", 0.3333, 0.3333, 0.1114], ["Si", 0.5, 0.6667, 0.1114], ["Si", 0.5, 0.1667, 0.1114], ["Si", 0.6667, 0.5, 0.1114], ["Si", 0.8333, 0.8333, 0.1114], ["Si", 0.6667, 1.0, 0.1114], ["Si", 0.8333, 0.3333, 0.1114], ["Si", 0.0, 0.6667, 0.1114], ["Si", 0.0, 0.1667, 0.1114], ["C", 0.1667, 0.6667, 0.1254], ["C", 0.3333, 0.0, 0.1254], ["C", 0.1667, 0.1667, 0.1254], ["C", 0.3333, 0.5, 0.1254], ["C", 0.5, 0.8333, 0.1254], ["C", 0.5, 0.3333, 0.1254], ["C", 0.6667, 0.6667, 0.1254], ["C", 0.8333, 0.0, 0.1254], ["C", 0.6667, 0.1667, 0.1254], ["C", 0.8333, 0.5, 0.1254], ["C", 0.0, 0.8333, 0.1254], ["C", 0.0, 0.3333, 0.1254], ["Si", 0.1667, 0.6667, 0.1671], ["Si", 0.3333, 0.0, 0.1671], ["Si", 0.1667, 0.1667, 0.1671], ["Si", 0.3333, 0.5, 0.1671], ["Si", 0.5, 0.8333, 0.1671], ["Si", 0.5, 0.3333, 0.1671], ["Si", 0.6667, 0.6667, 0.1671], ["Si", 0.8333, 0.0, 0.1671], ["Si", 0.6667, 0.1667, 0.1671], ["Si", 0.8333, 0.5, 0.1671], ["Si", 0.0, 0.8333, 0.1671], ["Si", 0.0, 0.3333, 0.1671], ["C", 1.0, 0.5, 0.1809], ["C", 0.1667, 0.8333, 0.1809], ["C", 0.0, 0.0, 0.1809], ["C", 0.1667, 0.3333, 0.1809], ["C", 0.3333, 0.6667, 0.1809], ["C", 0.3333, 0.1667, 0.1809], ["C", 0.5, 0.5, 0.1809], ["C", 0.6667, 0.8333, 0.1809], ["C", 0.5, 1.0, 0.1809], ["C", 0.6667, 0.3333, 0.1809], ["C", 0.8333, 0.6667, 0.1809], ["C", 0.8333, 0.1667, 0.1809], ["Si", 1.0, 0.5, 0.2228], ["Si", 0.1667, 0.8333, 0.2228], ["Si", 0.0, 0.0, 0.2228], ["Si", 0.1667, 0.3333, 0.2228], ["Si", 0.3333, 0.6667, 0.2228], ["Si", 0.3333, 0.1667, 0.2228], ["Si", 0.5, 0.5, 0.2228], ["Si", 0.6667, 0.8333, 0.2228], ["Si", 0.5, 1.0, 0.2228], ["Si", 0.6667, 0.3333, 0.2228], ["Si", 0.8333, 0.6667, 0.2228], ["Si", 0.8333, 0.1667, 0.2228], ["C", 0.1667, 0.6667, 0.2368], ["C", 0.3333, 0.0, 0.2368], ["C", 0.1667, 0.1667, 0.2368], ["C", 0.3333, 0.5, 0.2368], ["C", 0.5, 0.8333, 0.2368], ["C", 0.5, 0.3333, 0.2368], ["C", 0.6667, 0.6667, 0.2368], ["C", 0.8333, 0.0, 0.2368], ["C", 0.6667, 0.1667, 0.2368], ["C", 0.8333, 0.5, 0.2368], ["C", 0.0, 0.8333, 0.2368], ["C", 0.0, 0.3333, 0.2368], ["H", 0.1667, 0.6667, 0.2605], ["H", 0.3333, 0.0, 0.2605], ["H", 0.1667, 0.1667, 0.2605], ["H", 0.3333, 0.5, 0.2605], ["H", 0.5, 0.8333, 0.2605], ["H", 0.5, 0.3333, 0.2605], ["H", 0.6667, 0.6667, 0.2605], ["H", 0.8333, 0.0, 0.2605], ["H", 0.6667, 0.1667, 0.2605], ["H", 0.8333, 0.5, 0.2605], ["H", 0.0, 0.8333, 0.2605], ["H", 0.0, 0.3333, 0.2605], ["Ga", 0.6954, 0.8834, 0.8941], ["Ga", 0.9903, 0.4643, 0.8255], ["O", 0.8298, 0.5254, 0.692], ["O", 0.0223, 0.3196, 0.692], ["O", 0.4206, 0.7614, 0.8504], ["O", 0.6434, 0.6576, 0.6926], ["O", 0.9591, 0.4325, 0.7467], ["O", 0.4887, 0.0208, 0.7417], ["O", 0.5489, 0.2026, 0.9121], ["O", 0.6583, 0.3635, 0.8546], ["Ga", 0.3638, 0.727, 0.8888], ["Ga", 0.4937, 0.3106, 0.9415], ["O", 0.5411, 0.3579, 0.8052], ["Ga", 0.49, 0.6555, 0.9464], ["O", 0.3601, 0.2432, 0.8556], ["O", 0.9293, 0.6742, 0.7542], ["Ga", 0.7103, 0.5287, 0.8256], ["O", 0.3397, 0.6691, 0.9628], ["O", 0.6582, 0.3401, 0.6413], ["O", 0.3398, 0.8603, 0.9106], ["O", 0.2241, 0.2313, 0.8069], ["Ga", 0.9097, 0.8827, 0.8335], ["O", 0.5188, 0.7165, 0.907], ["O", 0.3953, 0.3405, 0.9098], ["O", 0.1241, 0.9749, 0.7456], ["O", 0.986, 0.8242, 0.6881], ["O", 0.6644, 0.1775, 0.7978], ["Ga", 0.8589, 0.5156, 0.7306], ["O", 0.3793, 0.1902, 0.7427], ["O", 0.6529, 0.8325, 0.642], ["O", 0.144, 0.138, 0.6919], ["Ga", 0.0415, 0.696, 0.7887], ["O", 0.5011, 0.8346, 0.6865], ["O", 0.0979, 0.236, 0.7514], ["O", 0.7226, 0.8734, 0.8526], ["O", 0.8318, 0.662, 0.964], ["O", 0.0451, 0.2397, 0.9071], ["Ga", 0.0744, 0.407, 0.887], ["O", 0.0097, 0.5112, 0.6433], ["O", 0.1642, 0.8337, 0.6441], ["Sc", 0.719, 0.0422, 0.821], ["Ga", 0.8114, 0.3061, 0.7745], ["O", 0.0015, 0.8461, 0.8004], ["O", 0.5282, 0.3179, 0.6912], ["O", 0.5007, 0.4927, 0.7516], ["O", 0.1942, 0.583, 0.9051], ["Ga", 0.8531, 0.6766, 0.8914], ["O", 0.3471, 0.5331, 0.69], ["O", 0.8272, 0.0067, 0.689], ["Ga", 0.8467, 0.8304, 0.9486], ["O", 0.236, 0.8123, 0.772], ["O", 0.5316, 0.5284, 0.854], ["O", 0.4963, 0.0021, 0.6422], ["Ga", 0.1595, 0.4904, 0.6708], ["O", 0.7998, 0.8603, 0.7409], ["O", 0.1516, 0.3413, 0.9633], ["Sc", 0.3491, 0.8257, 0.8108], ["O", 0.4999, 0.4996, 0.9627], ["Ga", 0.6613, 0.4923, 0.6691], ["Ga", 0.8461, 0.4959, 0.939], ["Ga", 0.9689, 0.2757, 0.7299], ["O", 0.9319, 0.3794, 0.8609], ["O", 0.8486, 0.6926, 0.8511], ["Ga", 0.9828, 0.2851, 0.9429], ["O", 0.2073, 0.3774, 0.862], ["O", 0.634, 0.1054, 0.852], ["O", 0.3483, 0.1737, 0.9634], ["Ga", 0.195, 0.1595, 0.7305], ["Sc", 0.7292, 0.2464, 0.8862], ["O", 0.6752, 0.0338, 0.9062], ["Ga", 0.5137, 0.3403, 0.7657], ["Sc", 0.2007, 0.2158, 0.8881], ["O", 0.8302, 0.1621, 0.9646], ["O", 0.3309, 0.6647, 0.6424], ["Sc", 0.622, 0.9444, 0.7511], ["O", 0.9867, 0.6662, 0.9153], ["O", 0.8289, 0.1489, 0.6431], ["Ga", 0.9412, 0.8544, 0.7614], ["Ga", 0.3433, 0.3967, 0.833], ["O", 0.667, 0.8121, 0.9633], ["O", 0.992, 0.9931, 0.9636], ["Ga", 0.9985, 0.1607, 0.6677], ["Ga", 0.5118, 0.1794, 0.6617], ["Ga", 0.235, 0.0872, 0.8305], ["O", 0.3922, 0.5639, 0.8095], ["O", 0.496, 0.7247, 0.7471], ["Ga", 0.0492, 0.2002, 0.7923], ["O", 0.0001, 0.5103, 0.9637], ["O", 0.8267, 0.8284, 0.9081], ["Ga", 0.1541, 0.9896, 0.6706], ["O", 0.6791, 0.6801, 0.806], ["O", 0.1501, 0.3357, 0.6438], ["Ga", 0.9906, 0.659, 0.6682], ["O", 0.6726, 0.3617, 0.9627], ["O", 0.8886, 0.3604, 0.9175], ["O", 0.17, 0.8254, 0.9632], ["O", 0.8266, 0.6441, 0.6431], ["Ga", 0.5091, 0.0203, 0.9254], ["O", 0.8995, 0.0286, 0.8078], ["O", 0.0783, 0.0135, 0.8558], ["O", 0.3323, 0.1431, 0.6438], ["Ga", 0.6672, 0.0033, 0.6686], ["Ga", 0.5577, 0.197, 0.7195], ["Ga", 0.2862, 0.9466, 0.7411], ["Ga", 0.1685, 0.7136, 0.9331], ["Ga", 0.8257, 0.8377, 0.6999], ["O", 0.5064, 0.9962, 0.9641], ["Ga", 0.4978, 0.6718, 0.6632], ["O", 0.6317, 0.1424, 0.6881], ["O", 0.7062, 0.5024, 0.9071], ["O", 0.6808, 0.3504, 0.7472], ["Ga", 0.5547, 0.1998, 0.8277], ["Ga", 0.3244, 0.8223, 0.6761], ["O", 0.1546, 0.6544, 0.688], ["Ga", 0.5525, 0.7, 0.8374], ["O", 0.5593, 0.8804, 0.7964], ["O", 0.8586, 0.5029, 0.8042], ["O", 0.1388, 0.6507, 0.8184], ["O", 0.2967, 0.9647, 0.6961], ["Ga", 0.5383, 0.3949, 0.8813], ["O", 0.0176, 0.0172, 0.6431], ["O", 0.8, 0.1478, 0.7496], ["O", 0.3654, 0.0276, 0.8211], ["Ga", 0.4804, 0.5904, 0.7193], ["O", 0.5173, 0.5158, 0.6433], ["O", 0.9677, 0.3145, 0.8006], ["Ga", 0.5276, 0.6359, 0.7792]]}, "definitions": "The barrier for holes is the channel's valence edge less the insulator's, and that for electrons is the insulator's conduction edge less the channel's. By our own rule, the glass's valence edge passes over one filled level for every 20 anions, which in oxides usually puts it 0.2 to 0.7 eV under the highest, and with nitrogen can put it further. Its conduction edge passes over up to as many empty levels that are spread over fewer than ten atoms.", "run_times": ["r²SCAN and HSE06 on the channel's crystal (8 atoms): 8 s on 16 vCPUs (Intel Xeon).", "melt, quench and vibrations of the glass with PET-MAD, 6 runs (125 atoms): 2,678 to 3,683 s each on 4 vCPUs (AMD EPYC).", "r²SCAN relaxation of the glass in the DFT code, 6 runs (125 atoms): 161 to 437 s each on 16 vCPUs (AMD EPYC, Intel Xeon).", "levels of the glass in the DFT code, once with HSE06 and twice with dielectric-dependent PBE0, 6 runs (125 atoms): 468 to 979 s each on 16 vCPUs (AMD EPYC, Intel Xeon).", "melt and quench of the insulator on the channel with PET-MAD, 10 runs (295 atoms): 1,251 to 1,801 s each on 16 vCPUs (AMD EPYC, Intel Xeon).", "r²SCAN relaxation of the stack in the DFT code, 10 runs (391 atoms): 218 to 850 s each on 16 vCPUs (Intel Xeon)."]}